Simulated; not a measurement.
{"formula": "MgRhF6", "space_group": "P312", "property": "lattice thermal conductivity", "of": {"temperature_K": 300}, "method": {"name": "the phonons' Boltzmann equation with three-phonon, four-phonon and isotope scattering but none by spins, and wave-like tunnelling between branches, on forces from r²SCAN", "program": "The DFT code, phono3py 4.13 and FourPhonon 1.3, with our own scripts for the force constants", "known_error": "Our test against measurement left out runs that failed such a check."}, "notes": ["The crystal is taken as perfectly ordered, and any mixing of its elements on one kind of site, as in a solid solution, would usually lower the conductivity, and greatly if their masses differ widely.", "The forces are those of the antiferromagnetic state that was calculated, at 0 K. Heat that the spins carry is left out, and so is their scattering of phonons. That scattering would lower the lattice's part, above all where the spins are disordered. In our test at 300 K, MnF₂, MnO and MnTe, and NiO and Fe₂O₃ with a U, came out at 0.7 to 1.4 times their measured conductivities, but Cr₂O₃ at 3.4 times.", "Wavevectors q are in the reciprocal axes of the conventional cell.", "The remaining notes are on the crystal's structure and ground state.", "r²SCAN can choose the wrong magnetic order, or give one to a crystal that really has none."], "caution": "Some of these results are doubtful; see the notes after them.", "values": {"conductivity_W_per_m_K": null}, "structure": {"cell": {"a": 4.826, "c": 4.605}, "sites": [["Mg", "1a", 0, 0, 0], ["Rh", "1d", "1/3", "2/3", 0.5], ["F", "6l", 0.0154, 0.344, 0.2537]], "relaxed_in": "r²SCAN", "starting_structure": "a calculated one from the Alexandria database"}, "ground_state": {"method": "r²SCAN", "program": "dft", "energy_above_hull_meV_per_atom": 15, "magnetic_order": "antiferromagnetic"}, "notes_on_the_results": {"notes": ["The conductivity isn't settled, since the fitted force constants miss the harmonic forces by 6.7%, where the limit is 5%. That is a failure of the fit, which in a magnet or a metal can come of the electrons changing their state as the atoms move.", "The fitted force constants miss the cubic forces by 32.2%, where the limit is 25%. That is a failure of the fit, which in a magnet or a metal can come of the electrons changing their state as the atoms move. The solution itself came to 6.12 W/(m K), as a mean over directions. That and the figures below may be far off, and count as no values. The force constants were fitted to the forces in 84 randomly displaced supercells, with Born charges found by perturbation theory with PBEsol+U, on the crystal as relaxed in that, with a U of 3.5 eV on Rh.", "By direction, the solution came to 5.28 W/(m K) in the plane of a and b, and 7.82 along c.", "The heat capacity is 2.91 MJ/(m³ K). In displacements as large as classical thermal motion's, the cubic forces are 19% of the harmonic ones. The strongest bonds set that figure, which says little of a loosely held atom. Over all the modes, most of which carry little heat, the phonons' widths are on average 2.4% of their frequencies. Four-phonon collisions make 7% of the scattering of those that carry the heat.", "Half of the heat is carried by phonons below 68 cm⁻¹, and nine tenths below 215, in a spectrum that reaches 666. Half is carried by free paths of over 26 nm, in modes that hold 1.3% of the heat capacity. Half is carried by phonons that are faster than 2.6 km/s, and half by those that live longer than 8.6 ps. These medians follow whichever modes still carry the heat, so more scattering can raise them.", "By frequency, in steps of 50 cm⁻¹ from zero, the shares of the heat are 32, 46, 7, 4, 4 and 2%, with 5% above 300. By branch, counted from the lowest at each wavevector, the first 6 carry 31, 27, 25, 1, 1 and 3%, and the other 18 together 12%.", "These are the 8 modes with the largest shares of the heat on this mesh of 1,331 wavevectors, each with its number of equivalent wavevectors, its frequency, speed and lifetime, and their joint share: branch 3 at q = (1/11, 0, 0), ×6, 35 cm⁻¹, 4.7 km/s, 38 ps, 5.2%; branch 3 at q = (1/11, 0, 1/11), ×12, 53 cm⁻¹, 5.1 km/s, 14 ps, 3.9%; branch 1 at q = (1/11, 0, 1/11), ×12, 26 cm⁻¹, 2.6 km/s, 52 ps, 3.9%; branch 2 at q = (1/11, 0, 1/11), ×12, 29 cm⁻¹, 3.3 km/s, 26 ps, 3.0%; branch 1 at q = (1/11, 0, 0), ×6, 18 cm⁻¹, 2.4 km/s, 78 ps, 3.0%; branch 3 at q = (0, 0, 1/11), ×2, 35 cm⁻¹, 5.2 km/s, 46 ps, 2.7%; branch 2 at q = (1/11, 0, 0), ×6, 26 cm⁻¹, 3.5 km/s, 27 ps, 2.1%; branch 2 at q = (2/11, 0, 1/11), ×12, 47 cm⁻¹, 3.2 km/s, 17 ps, 1.4%. The modes nearest Γ also stand for the longer waves that the mesh misses, so their shares, and those of the lowest frequencies, depend on the mesh.", "It would be 7% higher without four-phonon scattering, the same with one isotope of each element, and the same by relaxation times. Tunnelling between modes gives 6% of it, or 0.35 W/(m K), which is left out of the shares of the heat above. Our own correction for the longest sound waves, which phono3py's mesh samples poorly, gives 10% of the conductivity. In grains of 100 nm, whose walls scatter every phonon, it is 4.49 W/(m K), or 73% as much. That includes 0.36 W/(m K) of tunnelling, which was calculated again with the walls' scattering added to the modes' widths. Of the heat in those grains, tunnelling aside, half is carried below 79 cm⁻¹ and nine tenths below 244, and the lowest three branches carry 77%. With tunnelling, the conductivity within such a grain is 3.72 W/(m K) along a, 3.72 along b and 6.02 along c. Tunnelling isn't calculated again for the mean values without four-phonon scattering and with one isotope of each element, but is held at 0.35 W/(m K).", "By the fitted force constants, the lowest optical mode at Γ is 144 cm⁻¹, with 95% of its kinetic energy on F; and the lowest mode of the waves that double the cell, at M, is 76 cm⁻¹, moving the atoms mostly perpendicular to c, with 45% of its kinetic energy on F, 43% on Rh and 12% on Mg. A mode can be low because its atoms are heavy, so these shares needn't show which atom is held most loosely.", "A separate calculation of its harmonic spectrum, by frozen waves, found no imaginary mode at its own wavevectors.", "The remaining notes are on the crystal's structure and ground state.", "The crystal lies 15 meV per atom above another structure of this formula, one from the Materials Project in space group R-3.", "Without a U, the gap in r²SCAN of a compound with moments on an open d shell can be several times too narrow.", "The ground state leaves out spin–orbit coupling, which is strong on Rh, and can change or remove the moments, and with them the order and any gap."]}, "run_times": {"this_property": ["Drawing of randomly displaced supercells: 2 s on 4 vCPUs (AMD EPYC).", "r²SCAN single point, 88 runs (spin-polarised): from 56 s (48 atoms, 3×3×3 k-mesh) to 9.2 min (80 atoms, 30 k-points) on 16 vCPUs, summing to 3.9 h.", "PBEsol+U single point, 5 runs (16 atoms, spin-polarised): from 7 s (32 k-points, light settings) to 17 s (256 k-points) on 4 vCPUs, summing to 50 s.", "PBEsol+U search for the lowest filling of the orbitals, 2 runs (16 atoms, 18 k-points, spin-polarised, light settings): 5 to 28 s each on 4 vCPUs (AMD EPYC).", "PBEsol+U relaxation (16 atoms, 75 k-points, spin-polarised, 5 steps): 18 s on 4 vCPUs (AMD EPYC).", "PBEsol+U single point with band energies (16 atoms, 256 k-points, bands at 98 k-points, spin-polarised): 17 s on 16 vCPUs (AMD EPYC).", "PBEsol+U single point with band energies (16 atoms, 256 k-points, bands at 22 k-points, spin-polarised): 35 s on 4 vCPUs (AMD EPYC).", "PBEsol+U DFPT permittivity and Born charges with their ground state (16 atoms, 150 k-points, further k-points of its own for the field's response, spin-polarised): 36 s on 16 vCPUs (AMD EPYC).", "phono3py and FourPhonon, phonon Boltzmann transport with three-phonon scattering and randomly sampled four-phonon processes, after a fit of force constants to given forces (8 atoms, 1,331 three-phonon q-points): 4.8 min on 16 vCPUs (AMD EPYC).", "Together these used 65 vCPU-hours."]}}